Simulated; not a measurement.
{"formula": "Cs2Rb3F6", "space_group": "C2/m", "property": "orbital make-up of the electronic states", "method": {"name": "r²SCAN, with Löwdin's projections of the states", "program": "our DFT code", "known_error": "In our tests on 61 crystals, our DFT code and VASP agreed within 0.05 eV on a centre and 1 point on a share nine times in ten, but another choice of orbitals often changes a share by 10 to 60% of itself, and typically moves a centre by 0.1 eV, or by 0.3 for an early metal's d and 0.7 for a metal's p."}, "notes": ["Our DFT code projects the states on free atoms' orbitals, made orthogonal by Löwdin's method, and our own script averages over energy, so counts and shares are approximate.", "A shell's centre is the mean energy of the middle 80% of its filled states, over all its element's atoms, and its marks are the means around their 10% and 90% points. Its count includes its share of the bonds, so a formally empty shell has one too.", "What a shell has below the lowest energy that is counted, as in the 2s bands of N, O and F, is left out, so its count can be short.", "Energies are from the Fermi level, and states are counted down to −12 eV, or −17 for Cs 5p and Rb 4p. A shell may have gaps between its marks, so its centre is a mean and needn't be a level. Weight in a distant band can pull a mark far out, and the centre too.", "Densities of states are of both spins, and are converged to about 5%, except beside narrow peaks and in dips. Those at the Fermi level are averaged over about 0.1 eV, so beside a steep edge they take in its tail.", "The empty d shells of Cs and Rb aren't projected on, though those of Ca, Sr and Ba are. So the other atoms' figures take in part of that weight, and can read up to about a fifth higher than they would beside one of those three.", "The rest of the states lies in shells that aren't named, such as most elements' outer s, or in no orbital, as between the atoms. Most metals' empty p shells aren't projected on, so their neighbours' counts and shares take in part of that weight.", "These states are calculated without spin–orbit coupling, which would split Cs 5p and Rb 4p.", "The remaining notes are on the crystal's structure and ground state.", "r²SCAN can give a metal moments that are too large, or that the real one lacks, and can choose the wrong order."], "caution": "The crystal's structure or ground state is in some doubt; see the notes after the results.", "structure": {"cell": {"a": 7.185, "b": 12.052, "c": 7.15, "beta": 110.07}, "sites": [["Cs", "4g", 0, 0.1738, 0], ["Rb", "2c", 0, 0, 0.5], ["Rb", "4h", 0, 0.3468, 0.5], ["F", "4i", 0.2287, 0, 0.2624], ["F", "8j", 0.2297, 0.1767, 0.7151]], "relaxed_in": "r²SCAN", "starting_structure": "a calculated one from the Alexandria database"}, "values": {"filled_shells": {"Cs 5p": {"electrons_per_atom": 5.9, "centre_eV": -5.0, "lower_mark_eV": -5.3, "upper_mark_eV": -4.2}, "Rb 4p": {"electrons_per_atom": 6.0, "centre_eV": -7.25, "lower_mark_eV": -7.5, "upper_mark_eV": -7.1}, "F 2p": {"electrons_per_atom": 5.7, "centre_eV": -0.57, "lower_mark_eV": -1.1, "upper_mark_eV": -0.2}}, "states_at_the_fermi_level_per_eV_per_atom": 1.0, "mean_states_per_eV_per_atom_in_ranges_from_the_fermi_level": {"−1.5 to 0 eV": 2.12, "−0.3 to 0 eV": 1.42, "0 to 0.3 eV": 0.29, "0 to 1.5 eV": 0.058}, "shares_at_the_fermi_level_percent": {"F 2p": 93, "the rest": 7}, "states_at_the_fermi_level_per_eV_per_atom_of_its_element": {"F 2p": 1.7}}, "ground_state": {"method": "r²SCAN", "program": "our DFT code", "energy_above_hull_meV_per_atom": 79, "magnetic_order": "ferromagnetic", "kind_of_order_is_decided_in_this_method": false}, "notes_on_the_results": {"notes": ["Within 1.5 eV of the Fermi level the density of states, per eV and atom and averaged over about 0.1 eV, is highest (4.93) at −0.45 eV. It stays above half of that from −0.83 to −0.28 eV. Within 1.5 eV of the Fermi level it is lowest (0.000) at the upper end of that range.", "The remaining notes are on the crystal's structure and ground state.", "The magnetic order is undecided, since the lowest states are too close to rank with confidence.", "The crystal's carriers and moments are those of holes in its anions' p bands. A functional without exact exchange spreads such holes too far, and so can a hybrid on the same symmetric structure. A real crystal would probably trap them, on single anions or in bonds between two, and not be a magnetic metal."]}, "run_times": {"this_property": ["Our DFT code, r²SCAN single point with density of states (11 atoms, 6×6×6 k-mesh, 1,210-point k-mesh for the density of states, spin-polarised): 51 s on 16 vCPUs (AMD EPYC)."]}}